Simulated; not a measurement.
{"formula": "MoRhPt2", "space_group": "I-4m2", "property": "Bader charges", "method": {"name": "r²SCAN, with Bader's analysis of the density", "program": "our DFT code", "known_error": "In our tests on over 100 crystals, our DFT code's and VASP's mean charges of an element differed by 0.01 e in the median, and by about 0.3 e at most, in perchlorates, where our DFT code's match a calculation with all the electrons."}, "notes": ["A Bader charge is not an oxidation state: in a salt it's usually smaller, and in an alloy it also counts how the atoms share the space.", "Our own script averages the atoms' charges, and gives any maximum of the density on a bond between two like atoms of a non-metal or metalloid to those atoms.", "Electrons between the atoms, as in an electride, count as an atom's unless the density has a maximum there.", "The values leave out spin–orbit coupling."], "structure": {"cell": {"a": 3.892, "c": 7.818}, "sites": [["Mo", "2a", 0, 0, 0], ["Rh", "2c", 0, 0.5, 0.25], ["Pt", "2b", 0, 0, 0.5], ["Pt", "2d", 0, 0.5, 0.75]], "relaxed_in": "r²SCAN", "starting_structure": "a calculated one from the Alexandria database"}, "values": {"mean_charges_e": {"Mo": 1.19, "Rh": -0.13, "Pt": -0.53}, "mean_basin_volumes_Å3": {"Mo": 12.4, "Rh": 14.2, "Pt": 16.3}}, "ground_state": {"method": "r²SCAN", "program": "our DFT code", "energy_above_hull_meV_per_atom": 40, "magnetic_order": "none"}, "run_times": {"this_property": ["Our DFT code, r²SCAN single point with Bader charges (4 atoms, 3,456 k-points): 33 s on 4 vCPUs (AMD EPYC)."]}}